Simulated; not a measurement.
{"formula": "Ce2NiNpS5", "space_group": "Cmc2_1", "property": "a calculation that gave no result", "of": {"calculation": "relaxation and ground state"}, "method": {"name": "r²SCAN", "program": "dft"}, "structure": {"left_out_as_possibly_compressed": true, "relaxed_in": null, "starting_structure": "a calculated one from the Alexandria database"}, "notes_on_the_results": {"notes": ["It was stopped before it finished."]}, "run_times": {"relaxation_and_ground_state": ["The learned potential PET-OMat, first guess at the structure, which DFT may not use (18 atoms): 11 s on 4 vCPUs (Intel Xeon).", "r²SCAN single point (18 atoms, 24 k-points, spin-polarised): 17 min on 4 vCPUs (Intel Xeon).", "r²SCAN single point, 51 runs (spin-polarised): from 2.5 min (18 atoms, 120 k-points, light settings) to 83 min (36 atoms, 72 k-points, light settings) on 16 vCPUs (Intel Xeon), summing to 23 h.", "r²SCAN single point, 3 runs (36 atoms, spin-polarised): from 42 min (60 k-points, light settings) to 1.9 h (120 k-points) on 32 vCPUs (Intel Xeon), summing to 4.4 h.", "r²SCAN relaxation, 2 runs (18 atoms, spin-polarised): 21 min (120 k-points, 8 steps) and 22 min (240 k-points, 6 steps) on 16 vCPUs (Intel Xeon).", "r²SCAN relaxation, 5 runs (spin-polarised): from 43 min (18 atoms, 120 k-points, 7 steps) to 3.8 h (36 atoms, 60 k-points, 12 steps) on 32 vCPUs (Intel Xeon), summing to 11 h.", "r²SCAN single point, with its SCF unconverged, 10 runs (spin-polarised): from 8.6 min (18 atoms, 120 k-points, light settings) to 62 min (36 atoms, 120 k-points) on 16 vCPUs (Intel Xeon), summing to 3.8 h.", "r²SCAN relaxation, with its SCF unconverged, 6 runs (spin-polarised): from 7.2 min (18 atoms, 120 k-points) to 1.7 h (36 atoms, 120 k-points) on 16 vCPUs (Intel Xeon), summing to 3.7 h.", "Together these used 984 vCPU-hours."]}}